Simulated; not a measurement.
{"formula": "MgGaAlTe2Se2", "space_group": "C2", "property": "band gap", "method": {"name": "HSE06, without phonons or spin–orbit coupling, but for the values that name the coupling", "program": "dft", "known_error": "In our tests on 150 semiconductors to which it gave 1 to 4 eV, HSE06 missed the measured gap by 0.3 eV on average, and was up to about 1 eV too narrow in ionic ones."}, "notes": ["The change that spin–orbit coupling makes to the gap is from HSE06 made self-consistent with it.", "In our tests on 16 gaps under 4 eV, HSE06 with the coupling was 0.2 eV narrower than measured on average, and it can be 1 eV narrower in an ionic crystal.", "Coordinates of k are in the reciprocal axes of the conventional cell."], "structure": {"cell": {"a": 8.348, "b": 11.104, "c": 5.912, "beta": 133.16}, "sites": [["Mg", "2a", 0, 0, 0], ["Ga", "2a", 0, 0.4888, 0], ["Al", "2b", 0, 0.7265, 0.5], ["Te", "4c", 0.2255, 0.3485, 0.4847], ["Se", "4c", 0.2275, 0.6212, 0.9876]], "relaxed_in": "r²SCAN+rVV10", "starting_structure": "a calculated one from the Open Quantum Materials Database"}, "values": {"band_gap_eV": 2.45, "gap_type": "indirect", "valence_top_at": "Γ", "conduction_bottom_at": "zone-boundary point k = (1, 0, −0.5)", "least_direct_gap_eV": 2.5, "least_direct_gap_at": "Γ", "band_gap_with_spin_orbit_eV": 2.29, "least_direct_gap_with_spin_orbit_eV": 2.34}, "ground_state": {"method": "r²SCAN+rVV10", "program": "dft", "energy_above_hull_meV_per_atom": 45, "band_gap_eV": 2.04, "band_gap_with_spin_orbit_eV": 1.9, "magnetic_order": "none"}, "run_times": {"this_property": ["HSE06 single point with band energies (7 atoms, 48 k-points, bands at 3 k-points): 29 s on 16 vCPUs (Intel Xeon).", "HSE06 single point (7 atoms, 16 k-points): 10 s on 16 vCPUs (Intel Xeon).", "HSE06+SOC single point (7 atoms, 16 k-points): 1.7 min on 16 vCPUs (Intel Xeon).", "Together these used 38 vCPU-minutes."]}}